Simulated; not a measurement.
{"formula": "La3IrSb", "space_group": "Pnma", "property": "Mössbauer parameters", "of": {"nucleus": "121Sb"}, "method": {"name": "r²SCAN+rVV10", "program": "dft", "known_error": "In our tests its isomer shifts missed 16 measured ones by 0.5 mm/s on average, and its quadrupole couplings missed 83 measured ones of various elements, three of them Sb's, by 10% in the median."}, "notes": ["The parameters are for atoms at rest. Velocities are for the γ ray of 37.13 keV. The coupling is eQVzz, for the ground level's tabulated quadrupole moment Q of −543 mb (Stone, IAEA, INDC(NDS)-0833, 2021).", "The hyperfine field rests on the calculated magnetic order, leaves out its orbital and dipolar parts, and isn't given as a value. At Sb in Pd₂MnSb it was 15% too large (Phys. Rev. C 13, OSTI 7362589).", "The isomer shift is against InSb, from the density at the nucleus by a straight line that is fitted to the measured shifts of 16 sites. In our tests that line put InSb itself at +0.47 mm/s, and not at zero. How well it ranks similar crystals hasn't been tested.", "Spin–orbit coupling is left out, which can move the gradients at and beside Ir and Sb. In our tests it moved some heavy elements' by next to nothing, and Bi's in Bi₂Se₃ by over half.", "The gradients are those of the magnetic state, whose order, uneven filling of the orbitals or slight distortion can give a site a gradient or an asymmetry that the structure's symmetry forbids."], "caution": "The crystal's structure or ground state is in some doubt; see the notes after the results.", "values": {"sites": {"Sb": {"isomer_shift_mm_per_s": 1.2, "quadrupole_coupling_mm_per_s": -1.63, "Vzz_1e21_V_per_m2": 3.71, "asymmetry": 0.28, "Vzz_axis": "at 86° to its shortest bond (to La)", "contact_hyperfine_field_T": null}}}, "structure": {"cell": {"a": 8.498, "b": 4.387, "c": 16.625}, "sites": [["La", "4c", 0.0123, 0.25, 0.0974], ["La", "4c", 0.156, 0.25, 0.7032], ["La", "4c", 0.3494, 0.25, 0.9544], ["Ir", "4c", 0.2788, 0.25, 0.5435], ["Sb", "4c", 0.1366, 0.25, 0.2988]], "relaxed_in": "r²SCAN+rVV10", "starting_structure": "a calculated one from the Alexandria database"}, "ground_state": {"method": "r²SCAN+rVV10", "program": "dft", "energy_above_hull_meV_per_atom": 32, "magnetic_order": "ferromagnetic", "kind_of_order_is_decided_in_this_method": false}, "notes_on_the_results": {"notes": ["At Sb the calculation gives a contact hyperfine field of +0.4 T, counted as positive along the crystal's net spin moment.", "By Löwdin's projections, Sb's valence shell holds 1.53 s and 3.87 p electrons, of which the p orbital along the axis of Vzz holds 1.29 electrons, and the two across it 1.29 each on average. These counts move charge from anions to cations, so they compare only between sites with like neighbours, and to about 0.03 electron. In our tests an imbalance of under 0.2 electron followed the gradient poorly. In a few test crystals an s electron was worth about −19 mm/s of shift, and a p electron +1.", "The remaining notes are on the crystal's structure and ground state.", "Started from a learned potential's guess instead, DFT relaxes the crystal into another form, with space group Pnma and 30.37 Å³ per atom, which is 32 meV per atom lower.", "The crystal lies 32 meV per atom above another structure of this formula, one built by analogy with a form of La₃IrBi, in space group Pnma too but with its atoms arranged differently.", "The magnetic order is undecided, since a rougher run with opposed spins, which are slight within the atomic spheres, ended near or below parallel spins and wasn't followed up. DFT often gives a metal weak moments that the real one lacks, so this one's may not be real."]}, "run_times": {"this_property": ["r²SCAN+rVV10 single point with electric field gradients, 2 runs (20 atoms, spin-polarised): 2.8 min (144 k-points) and 5.4 min (324 k-points) on 16 vCPUs (Intel Xeon).", "r²SCAN+rVV10 single point (20 atoms, 144 k-points, spin-polarised): 1.8 min on 16 vCPUs (AMD EPYC).", "Together these used 2.7 vCPU-hours."]}}